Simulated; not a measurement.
{"formula": "Li10Zn4O9", "space_group": "P4_2/nmc", "property": "band gap under pressure", "method": {"name": "r²SCAN, from cells of slightly less and more volume with the shape and atoms relaxed, at 0 K", "program": "dft", "known_error": "In our tests of r²SCAN on nine mostly stiff crystals without moments, the gap's dE/d ln V was on average 1.0 eV from the measured one and its dE/dP 7 meV per GPa, though a soft crystal's error per GPa can be many times that."}, "notes": ["The remaining notes are on the crystal's structure and ground state.", "The gap in r²SCAN is typically 20 to 30% too narrow, by our tests."], "values": {"gap_slope_with_pressure_meV_per_GPa": 22.7, "gap_slope_with_log_volume_eV": -2.4, "least_direct_gap_slope_with_log_volume_eV": -2.4, "hydrostatic_bulk_modulus_GPa": 106}, "structure": {"origin_choice": 2, "cell": {"a": 9.666, "c": 4.624}, "sites": [["Li", "4d", 0.25, 0.25, 0.0794], ["Li", "16h", 0.0627, 0.1059, 0.5389], ["Zn", "8g", 0.25, 0.5883, 0.5184], ["O", "2a", 0.75, 0.25, 0.75], ["O", "8f", 0.5765, 0.4235, 0.25], ["O", "8g", 0.25, 0.0924, 0.3191]], "relaxed_in": "r²SCAN", "starting_structure": "a calculated one from the Materials Project"}, "ground_state": {"method": "r²SCAN", "program": "dft", "energy_above_hull_meV_per_atom": 0, "band_gap_eV": 2.96, "magnetic_order": "none"}, "notes_on_the_results": {"notes": ["With 2% less and more volume (steps of 0.02 in ln V), and the shape and atoms relaxed, the pressure changes by +2.21 and −2.03 GPa, which is a bulk modulus of 106 GPa. Each 1% of volume changes a by 0.33% and c by 0.34%.", "The r²SCAN gap changes by +48 meV when squeezed and by −49 meV when stretched, so dE/d ln V is −2.40 eV and dE/dP is 22.7 meV per GPa.", "The gap stays direct, so the least direct gap has nearly the same slope."]}, "run_times": {"this_property": ["r²SCAN relaxation in a fixed cell, 5 runs (46 atoms, 90 k-points): from 11 s (1 step) to 24 s (4 steps) on 16 vCPUs (AMD EPYC), summing to 83 s.", "r²SCAN single point with band energies, 3 runs (46 atoms, 24 k-points, bands at 46 k-points): 13 to 16 s each on 16 vCPUs (AMD EPYC), summing to 45 s.", "Together these used 34 vCPU-minutes."]}}